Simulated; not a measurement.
{"formula": "ScPd2ZnGa2", "space_group": "P-3m1", "property": "electric field gradients and quadrupole couplings", "method": {"name": "r²SCAN", "program": "our DFT code", "known_error": "In our tests on 74 crystals, 83 quadrupole couplings of various elements lay typically 10% from the measured ones, and within 25% four times in five, though small ones can be far off."}, "notes": ["The gradients are for atoms at rest. Vzz is the tensor's principal value of largest size. A coupling is the size of eQVzz/h, for the isotope's tabulated quadrupole moment Q (Stone, IAEA, INDC(NDS)-0833, 2021).", "The gradient at Pd is what is left of large parts that cancel. In our repeats of gradients over 0.3 × 10²¹ V/m² that passed our other checks, our DFT code's and VASP's sizes differed by over a quarter at 3 of 36 sites of Pd and 12 of 55 of Pt."], "caution": "Some of these results are doubtful; see the notes after them.", "values": {"sites": {"Sc": {"Vzz_1e21_V_per_m2": -1.74, "asymmetry": 0.0, "isotope": "45Sc", "quadrupole_coupling_size_MHz": 9.25, "highest_NQR_line_MHz": 1.98}, "Pd": {"Vzz_1e21_V_per_m2": 5.56, "asymmetry": 0.0, "isotope": "105Pd", "quadrupole_coupling_size_MHz": 88.7, "highest_NQR_line_MHz": 26.6}, "Zn": {"Vzz_1e21_V_per_m2": -0.57, "asymmetry": 0.0, "isotope": "67Zn", "quadrupole_coupling_size_MHz": 1.68, "highest_NQR_line_MHz": 0.505}, "Ga": {"Vzz_1e21_V_per_m2": 8.19, "asymmetry": 0.0, "Vzz_axis": "along c (towards a neighbouring Pd)", "isotope": "69Ga", "quadrupole_coupling_size_MHz": 33.8, "highest_NQR_line_MHz": 16.9}}}, "structure": {"cell": {"a": 4.329, "c": 5.924}, "sites": [["Sc", "1a", 0, 0, 0], ["Pd", "2d", "1/3", "2/3", 0.2934], ["Zn", "1b", 0, 0, 0.5], ["Ga", "2d", "1/3", "2/3", 0.7464]], "relaxed_in": "r²SCAN", "starting_structure": "a calculated one from the Alexandria database"}, "ground_state": {"method": "r²SCAN", "program": "our DFT code", "energy_above_hull_meV_per_atom": 87, "magnetic_order": "none"}, "notes_on_the_results": {"notes": ["By Löwdin's projections, Ga's p orbital along the axis of Vzz holds 0.75 electrons, and the two across it 0.93 each on average. These counts move charge from anions to cations, so they compare only between sites with like neighbours, and to about 0.03 electron. In our tests an imbalance of under 0.2 electron followed the gradient poorly.", "At Sc, Pd and Zn, a coarser mesh of k-points may change the gradient by up to a quarter, or by 0.04 × 10²¹ V/m² where it is small."]}, "run_times": {"this_property": ["Our DFT code, r²SCAN single point with electric field gradients (6 atoms, 4,500 k-points): 13 s on 16 vCPUs (AMD EPYC).", "Our DFT code, r²SCAN single point with electric field gradients (6 atoms, 2,304 k-points): 26 s on 4 vCPUs (AMD EPYC).", "Our DFT code, r²SCAN single point (6 atoms, 972 k-points): 20 s on 4 vCPUs (AMD EPYC).", "Together these used 6.5 vCPU-minutes."]}}